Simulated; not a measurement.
{"formula": "AuSn4", "space_group": "I4_1/a", "property": "orbital make-up of the electronic states", "method": {"name": "r²SCAN, with Löwdin's projections of the states", "program": "our DFT code", "known_error": "In our tests on 61 crystals, our DFT code and VASP agreed within 0.05 eV on a centre and 1 point on a share nine times in ten, but another choice of orbitals often changes a share by 10 to 60% of itself, and typically moves a centre by 0.1 eV, or by 0.3 for an early metal's d and 0.7 for a metal's p."}, "notes": ["Our DFT code projects the states on free atoms' orbitals, made orthogonal by Löwdin's method, and our own script averages over energy, so counts and shares are approximate.", "A shell's centre is the mean energy of the middle 80% of its filled states, over all its element's atoms, and its marks are the means around their 10% and 90% points. Its count includes its share of the bonds, so a formally empty shell has one too.", "Energies are from the Fermi level, and states are counted down to −12 eV, or −17 for Sn 5s and Sn 5p. A shell may have gaps between its marks, so its centre is a mean and needn't be a level. Weight in a distant band can pull a mark far out, and the centre too.", "Densities of states are of both spins, and are converged to about 5%, except beside narrow peaks and in dips. Those at the Fermi level are averaged over about 0.1 eV, so beside a steep edge they take in its tail.", "The rest of the states lies in shells that aren't named, such as most elements' outer s, or in no orbital, as between the atoms. Most metals' empty p shells aren't projected on, so their neighbours' counts and shares take in part of that weight.", "These states are calculated without spin–orbit coupling, which would split Au 5d and Sn 5p.", "The remaining notes are on the crystal's structure and ground state.", "r²SCAN puts grey tin, the reference for Sn, about 0.1 eV per atom too far below white tin, the metal (against the real difference in Mehl et al., arXiv:2010.07168). So a metal's formation energy can be about 0.1 eV too high for each Sn atom, as our fit to measured intermetallics also finds, with a wide scatter. That changes its energy above the hull only where elemental Sn is a competing phase."], "caution": "The crystal's structure or ground state is in some doubt; see the notes after the results.", "values": {"filled_shells": {"Au 5d": {"electrons_per_atom": 9.6, "centre_eV": -5.29, "lower_mark_eV": -6.6, "upper_mark_eV": -3.9}, "Sn 5s": {"electrons_per_atom": 1.7, "centre_eV": -6.82, "lower_mark_eV": -10.0, "upper_mark_eV": -1.9}, "Sn 5p": {"electrons_per_atom": 2.4, "centre_eV": -3.5, "lower_mark_eV": -8.4, "upper_mark_eV": -0.7}}, "states_at_the_fermi_level_per_eV_per_atom": 0.46, "mean_states_per_eV_per_atom_in_ranges_from_the_fermi_level": {"−1.5 to 0 eV": 0.42, "−0.3 to 0 eV": 0.46, "0 to 0.3 eV": 0.46, "0 to 1.5 eV": 0.47}, "shares_at_the_fermi_level_percent": {"Sn 5p": 69, "Sn 5s": 18, "Au 5d": 5, "the rest": 7}, "states_at_the_fermi_level_per_eV_per_atom_of_its_element": {"Au 5d": 0.11, "Sn 5s": 0.11, "Sn 5p": 0.4}}, "structure": {"origin_choice": 2, "cell": {"a": 6.309, "c": 13.118}, "sites": [["Au", "4a", 0, 0.25, 0.125], ["Sn", "16f", 0.186, 0.0258, 0.7171]], "relaxed_in": "r²SCAN", "starting_structure": "a calculated one from the Alexandria database"}, "ground_state": {"method": "r²SCAN", "program": "our DFT code", "energy_above_hull_meV_per_atom": 135, "magnetic_order": "none"}, "notes_on_the_results": {"notes": ["Within 1.5 eV of the Fermi level the density of states, per eV and atom and averaged over about 0.1 eV, is highest (0.53) at +0.75 eV. Within 1.5 eV of the Fermi level it is lowest (0.35) at −0.50 eV.", "The remaining notes are on the crystal's structure and ground state.", "Another structure of this formula, one from the Materials Project in space group Ccce, lies 48 meV per atom below the crystal."]}, "run_times": {"this_property": ["Our DFT code, r²SCAN single point with density of states (10 atoms, 6×6×6 k-mesh, 12×12×12 k-mesh for the density of states): 23 s on 16 vCPUs (AMD EPYC)."]}}